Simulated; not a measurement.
{"formula": "Co2Ga", "space_group": "Pnma", "property": "magnetic moments under pressure", "method": {"name": "r²SCAN, from cells of slightly less and more volume with the shape and atoms relaxed, at 0 K", "program": "dft", "known_error": "In our tests of r²SCAN on three strongly magnetic metals, the net moment's fall with pressure was within 12% of the measured one in two of them, but three times too small in YFe₂, and in 29 crystals whose d ln m/d ln V was 1 or more, another meta-GGA found no magnetic order in half, and typically differed by a factor of two in the rest."}, "notes": ["The remaining notes are on the crystal's structure and ground state.", "r²SCAN puts the magnetic metals Cr, Fe and Co too low in energy beside many of their compounds, so one that has been made can seem unstable, most of all where that element is among its competing phases.", "r²SCAN can give a metal moments that are too large, or that the real one lacks, and can choose the wrong order."], "values": {"log_moment_slope_with_log_volume": 0.54, "hydrostatic_bulk_modulus_GPa": 162}, "structure": {"cell": {"a": 5.107, "b": 3.682, "c": 7.61}, "sites": [["Co", "4c", 0.0926, 0.25, 0.2429], ["Co", "4c", 0.1405, 0.25, 0.5766], ["Ga", "4c", 0.1537, 0.25, 0.9056]], "relaxed_in": "r²SCAN", "starting_structure": "a calculated one from the Alexandria database"}, "ground_state": {"method": "r²SCAN", "program": "dft", "energy_above_hull_meV_per_atom": 62, "magnetic_order": "ferromagnetic"}, "notes_on_the_results": {"notes": ["With 2% less and more volume (steps of 0.02 in ln V), and the shape and atoms relaxed, in the same magnetic order, the pressure changes by +3.36 and −3.12 GPa, which is a bulk modulus of 162 GPa. Each 1% of volume changes a by 0.37%, b by 0.26% and c by 0.37%.", "The integral of the spin density's size, which is 1.14 μB per atom, changes by −1.12% when squeezed and by +1.02% when stretched, so d ln m/d ln V is 0.54. The net moment changes by −0.028 and +0.022 μB per formula unit."]}, "run_times": {"this_property": ["r²SCAN relaxation in a fixed cell, 8 runs (12 atoms, 630 k-points, spin-polarised): from 19 s (1 step) to 75 s (3 steps) on 16 vCPUs, summing to 6.8 min."]}}